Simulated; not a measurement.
{"formula": "TmZn", "space_group": "Pm-3m", "property": "the elastic constants, and the bulk, shear and Young's moduli", "method": {"name": "small strains, starting from the crystal as relaxed in rev-vdW-DF2", "program": "VASP 6.6.1", "run_in": "rev-vdW-DF2", "as_run": ["VASP strained the relaxed crystal, in rev-vdW-DF2."], "in_general": "The cell is strained slightly along each independent direction, its atoms are relaxed, and the elastic constants are read from the stresses, in the ground state's own method and magnetic order. The moduli are Hill's means for a dense polycrystal at 0 K. They say how a perfect crystal gives at first, and nothing of when it yields or breaks. Our DFT code, VASP or ABINIT gives the forces and stresses, and our own scripts fit the constants to them. Outside our DFT code they also relax the atoms, and they correct VASP's stress for its cutoff.", "caveats": ["Our PAW files hold the 4f electrons of Tm in the core, as those of a trivalent ion, so its 4f moments and levels are left out unless a method treats that shell by name."]}, "notes": ["VASP strained the relaxed crystal, in rev-vdW-DF2."], "values": {"bulk_modulus_in_GPa": 69, "shear_modulus_in_GPa": 35, "Young's_modulus_in_GPa": 89}, "structure": {"cell": {"a": 3.487}, "sites": [["Tm", "1a", 0, 0, 0], ["Zn", "1b", 0.5, 0.5, 0.5]], "relaxed_in": "rev-vdW-DF2", "starting_structure": "a measured one from the Crystallography Open Database"}, "notes_on_the_results": {"notes": ["Elastic constants in GPa (atoms relaxed under strains of about 2%): C₁₁ = 98.0, C₁₂ = 55.0, C₄₄ = 48.1.", "A polycrystal, by Hill's mean: bulk modulus 69.3 GPa, shear modulus 34.8 GPa, Young's modulus 89.4 GPa, Poisson's ratio 0.28."]}, "run_times": {"this_calculation": ["The learned potential PET-OMat, finite-difference Hessian to precondition DFT's relaxation, 2 runs (2 atoms): 1 s each on 4 vCPUs (Intel Xeon).", "VASP, rev-vdW-DF2 relaxation in a fixed cell for the elastic constants, 2 runs (2 atoms, 23×23×23 k-mesh, 1 step): 2.0 min each on 16 vCPUs (AMD EPYC).", "Together these used 65 vCPU-minutes."]}}